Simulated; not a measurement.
{"formula": "Ba2InTeSe5", "space_group": "Cmc2_1", "property": "band gap", "method": {"name": "HSE06, without phonons or spin–orbit coupling, but for the values that name the coupling", "program": "dft", "known_error": "In our tests HSE06 closed several narrow gaps, of up to 0.3 eV, and an optical one of 0.75 eV. A zero can also be false where the real crystal has a lower symmetry."}, "notes": ["The calculation keeps the crystal's symmetry, so it could miss a gap that needs orbitals or charges to order, or atoms to pair."], "values": {"band_gap_eV": 0.0, "band_gap_with_spin_orbit_eV": 0.0}, "structure": {"cell": {"a": 4.536, "b": 18.713, "c": 12.895}, "sites": [["Ba", "4a", 0, 0.106, 0], ["Ba", "4a", 0, 0.1345, 0.3819], ["In", "4a", 0, 0.4337, 0.2507], ["Te", "4a", 0, 0.221, 0.6563], ["Se", "4a", 0, 0.0502, 0.6415], ["Se", "4a", 0, 0.2811, 0.0465], ["Se", "4a", 0, 0.3122, 0.3482], ["Se", "4a", 0, 0.3571, 0.6895], ["Se", "4a", 0, 0.4877, 0.9148]], "relaxed_in": "r²SCAN+rVV10", "starting_structure": "a calculated one from the Alexandria database"}, "ground_state": {"method": "r²SCAN+rVV10", "program": "dft", "energy_above_hull_meV_per_atom": 45, "band_gap_eV": 0.0, "band_gap_with_spin_orbit_eV": 0.0, "magnetic_order": "none"}, "notes_on_the_results": {"notes": ["When HSE06 is made self-consistent with spin–orbit coupling, there is still no gap."]}, "run_times": {"this_property": ["HSE06 single point with band energies (18 atoms, 24 k-points, bands at 7 k-points): 73 s on 32 vCPUs (Intel Xeon).", "r²SCAN+SOC single point with band energies (18 atoms, 81 k-points, with a search for the band edges over many further k-points): 67 s on 16 vCPUs (Intel Xeon).", "HSE06+SOC single point with band energies (18 atoms, 24 k-points, bands at 4 k-points): 23 min on 8 vCPUs (Intel Xeon).", "r²SCAN single point (18 atoms, 20 k-points): 12 s on 4 vCPUs (AMD EPYC).", "r²SCAN single point (18 atoms, 180 k-points): 46 s on 16 vCPUs (Intel Xeon).", "r²SCAN single point with band energies (18 atoms, 120 k-points, bands at 99 k-points): 95 s on 16 vCPUs (Intel Xeon).", "Together these used 4.7 vCPU-hours."]}}